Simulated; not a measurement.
{"formula": "CaTh3N4", "space_group": "Pm-3m", "property": "relaxed structure and formation energy", "method": {"name": "r²SCAN", "program": "our DFT code", "known_error": "On compounds other than oxides and halides in our tests, it missed measured formation enthalpies by 0.06 eV per atom and volumes by 1.6% on average. Its competing phases and elements may have used any of our builds. Put on one zero, their energies agreed within 0.13 meV per atom in nine of ten, but about one magnetic run in fifty ended in another state."}, "notes": ["A learned potential took the relaxation's first steps, and DFT finished it. No distortion of lower symmetry was looked for, except any that an order of spins or orbitals brings, so the crystal may be unstable against one.", "The values with spin–orbit coupling rest on a further run, with no atom moved. All the others leave it out. In our tests on ThN and ThTe, the coupling raised the formation energy by 0.01 eV per atom in our DFT code, but by 0.06 and 0.03 in VASP.", "The hull is built from a list of measured and predicted phases of these elements, in the same method. Most of those were relaxed by a learned potential and then loosely by DFT, which in a few left the potential's cell as it was.", "In our tests the cohesive energies of Th to Cm missed by up to 1 eV per atom.", "The states at the Fermi level are averaged over about 0.1 eV.", "A label such as N1 counts that element's sites, in the structure's order.", "The formation energy is relative to fcc Ca, fcc Th and N₂ molecules.", "Our list of phases has no other structure of this formula, so none was compared.", "Thorium has no stable isotope, so this crystal is radioactive."], "values": {"formation_energy_eV_per_atom": -1.668, "energy_above_hull_meV_per_atom": 16, "cohesive_energy_eV_per_atom": 6.55, "band_gap_eV": 0.0, "states_at_fermi_level_per_eV_per_atom": 0.24, "unenhanced_sommerfeld_coefficient_mJ_per_K2_per_mol_of_atoms": 0.56, "density_g_per_cm3": 9.78, "volume_Å3_per_atom": 16.81, "magnetic_order": "none", "formation_energy_with_spin_orbit_eV_per_atom": -1.667, "band_gap_with_spin_orbit_eV": 0.0, "states_at_fermi_level_with_spin_orbit_per_eV_per_atom": 0.23, "dimensions_of_bonding": 3, "is_polar": false, "nearest_neighbours_Å": {"Ca–N": 2.56, "Th–N": 2.56}, "neighbours": {"Ca": "6 N at 2.56 Å [CaN₆ octahedron]", "Th": "6 N at 2.56 Å, 4 Ca at 3.62 Å and 8 Th at 3.62 Å [ThN₆ octahedron]", "N1": "6 Th at 2.56 Å", "N2": "2 Ca at 2.56 Å and 4 Th at 2.56 Å"}, "lowest_mixture_of_other_formulas": [{"formula": "ThN", "space_group": "Fm-3m", "share_of_atoms": 0.5, "formation_energy_eV_per_atom": -1.728, "structure_is_from": "the Materials Project"}, {"formula": "CaThN2", "space_group": "I4_1/amd", "share_of_atoms": 0.5, "formation_energy_eV_per_atom": -1.642, "structure_is_from": "OQMD"}], "energy_above_that_mixture_meV_per_atom": 16}, "structure": {"cell": {"a": 5.123}, "sites": [["Ca", "1a", 0, 0, 0], ["Th", "3c", 0, 0.5, 0.5], ["N", "1b", 0.5, 0.5, 0.5], ["N", "3d", 0.5, 0, 0]], "relaxed_in": "r²SCAN", "before_relaxation": {"source": "a calculated one from the Alexandria database", "space_group": "Pm-3m", "cell": {"a": 5.134}, "sites": [["Ca", "1a", 0, 0, 0], ["Th", "3c", 0, 0.5, 0.5], ["N", "1b", 0.5, 0.5, 0.5], ["N", "3d", 0.5, 0, 0]]}}, "notes_on_the_results": {"notes": ["Through its 6 N, Ca shares edges with 12 Th, and corners with 6 Ca (Ca–N–Ca 180°). Through its 6 N, Th shares edges with 4 Ca and 8 Th, and corners with 6 Th (Th–N–Th 180°).", "The relaxed crystal is itself among the listed phases, one from Alexandria.", "No lower state came from starting with parallel spins."]}, "run_times": {"relaxation_and_ground_state": ["The learned potential PET-MAD, first guess at the structure, which DFT may not use (8 atoms): 13 s on 4 vCPUs (Intel Xeon).", "Our DFT code, r²SCAN single point, 5 runs (8 atoms): from 8 s (256 k-points, light settings) to 14 s (256 k-points, spin-polarised, light settings) on 4 vCPUs (Intel Xeon), summing to 59 s.", "Our DFT code, r²SCAN relaxation (8 atoms, 500 k-points, 5 steps): 14 s on 4 vCPUs (Intel Xeon).", "Our DFT code, r²SCAN single point with band energies (8 atoms, 500 k-points, bands at 78 k-points): 16 s on 4 vCPUs (Intel Xeon).", "Our DFT code, r²SCAN single point with density of states (8 atoms, 128 k-points, 1,024-point k-mesh for the density of states): 13 s on 4 vCPUs (Intel Xeon).", "Our DFT code, r²SCAN+SOC single point with density of states (8 atoms, 128 k-points, 1,024-point k-mesh for the density of states): 8 s on 16 vCPUs (Intel Xeon).", "Together these used 9.8 vCPU-minutes."]}}